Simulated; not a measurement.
{"formula": "CsK2Au3Bi2", "space_group": "R-3m", "property": "relaxed structure and formation energy", "method": {"name": "r²SCAN+rVV10", "program": "dft"}, "notes": ["A learned potential took the relaxation's first steps, and DFT finished it. No distortion of lower symmetry was looked for, except any that an order of spins or orbitals brings, so the crystal may be unstable against one.", "The values with spin–orbit coupling rest on a further run, with no atom moved. All the others leave it out. In our tests on four compounds of Pb, formation energies lay 0.12 eV per atom below measured enthalpies on average without the coupling, and 0.03 below with it.", "The hull is built from a list of measured and predicted phases of these elements, in the same method. Most of those were relaxed by a learned potential and then loosely by DFT, which in a few left the potential's cell as it was.", "In our tests the cohesive energies of 22 transition metals missed by 0.4 eV per atom on average, and a compound carries its elements' errors in proportion.", "Without spin–orbit coupling, which lowers free atoms of Tl, Pb, Bi and Po, the cohesive energy is too high.", "The formation energy is relative to bcc Cs, bcc K, fcc Au and rhombohedral Bi.", "Our list of phases has no other structure of this formula, so none was compared.", "Its two gaps alone don't show whether spin–orbit coupling has inverted the bands.", "Without spin–orbit coupling, the gap in r²SCAN+rVV10 of a compound of Pb, Bi or Po can be far wider than the real one, as it is in PbTe and Bi₂Te₃.", "With spin–orbit coupling a gap in r²SCAN+rVV10 is usually too narrow, unless the bands are inverted, so it needn't be nearer the real one than the gap without."], "structure": {"cell": {"a": 6.317, "c": 22.154}, "sites": [["Cs", "3a", 0, 0, 0], ["K", "6c", 0, 0, 0.4233], ["Au", "9d", 0.5, 0, 0.5], ["Bi", "6c", 0, 0, 0.26]], "relaxed_in": "r²SCAN+rVV10", "before_relaxation": {"source": "a calculated one from the Open Quantum Materials Database", "space_group": "R-3m", "cell": {"a": 6.491, "c": 22.479}, "sites": [["Cs", "3a", 0, 0, 0], ["K", "6c", 0, 0, 0.4226], ["Au", "9d", 0.5, 0, 0.5], ["Bi", "6c", 0, 0, 0.2587]]}}, "values": {"formation_energy_eV_per_atom": -0.436, "energy_above_hull_meV_per_atom": 0, "cohesive_energy_eV_per_atom": 2.83, "band_gap_eV": 0.98, "gap_is_direct": false, "least_direct_gap_eV": 1.13, "density_g_per_cm3": 7.94, "volume_Å3_per_atom": 31.9, "magnetic_order": "none", "formation_energy_with_spin_orbit_eV_per_atom": -0.406, "band_gap_with_spin_orbit_eV": 0.72, "least_direct_gap_with_spin_orbit_eV": 0.72, "dimensions_of_bonding": 3, "is_polar": false, "nearest_neighbours_Å": {"Au–Bi": 2.76, "K–K": 3.4, "Cs–Bi": 3.99}, "neighbours": {"Cs": "6 Bi at 3.99 Å, 6 Au at 4.12 Å and 6 K at 4.16 Å", "K": "1 K at 3.40 Å, 6 Au at 3.59 Å, 4 Bi (1 at 3.62 and 3 at 3.67 Å) and 3 Cs at 4.16 Å", "Au": "2 Bi at 2.76 Å (180° apart), 4 Au at 3.16 Å, 4 K at 3.59 Å and 2 Cs at 4.12 Å", "Bi": "3 Au at 2.76 Å, 4 K (1 at 3.62 and 3 at 3.67 Å) and 3 Cs at 3.99 Å"}, "lowest_mixture_of_other_formulas": [{"formula": "K3Au3Bi2", "space_group": "R-3m", "share_of_atoms": 0.667, "formation_energy_eV_per_atom": -0.408, "structure_is_by_analogy": true}, {"formula": "Cs3Au3Bi2", "space_group": "R-3m", "share_of_atoms": 0.333, "formation_energy_eV_per_atom": -0.449, "structure_is_from": "OQMD"}], "energy_above_that_mixture_meV_per_atom": -15}, "notes_on_the_results": {"notes": ["The relaxed crystal is itself among the listed phases, one from OQMD.", "No moments survive from a start with parallel spins.", "The band gap is indirect, from a point near k = (0.11, 0.44, 1) to the zone-boundary point k = (0, 0, 1.5). The least direct gap lies at the zone-boundary point k = (0, 0, 1.5). Here k is in the reciprocal axes of the conventional cell."], "on_the_method": {"known_error": "On compounds with a large volume per atom in our tests, it missed measured formation enthalpies by 0.06 eV per atom and volumes by 1.7% on average. Its competing phases and elements may have used any of our builds. Put on one zero, their energies agreed within 0.13 meV per atom in nine of ten, but about one magnetic run in fifty ended in another state."}}, "run_times": {"relaxation_and_ground_state": ["The learned potential PET-MAD, first guess at the structure, which DFT may not use (8 atoms): 13 s on 4 vCPUs (AMD EPYC).", "r²SCAN+rVV10 single point, 3 runs (8 atoms): from 9 s (4×4×4 k-mesh) to 15 s (196 k-points) on 4 vCPUs (Intel Xeon), summing to 37 s.", "r²SCAN+rVV10 relaxation (8 atoms, 36 k-points, 5 steps): 16 s on 4 vCPUs (Intel Xeon).", "r²SCAN+rVV10 single point with band energies (8 atoms, 108 k-points, bands at 91 k-points): 9 s on 16 vCPUs (Intel Xeon).", "r²SCAN+rVV10 single point with band energies (8 atoms, 108 k-points, bands at 32 k-points): 21 s on 4 vCPUs (Intel Xeon).", "r²SCAN+rVV10+SOC single point with band energies, 2 runs (8 atoms, 4×4×4 k-mesh): 17 s (with a search for the band edges over many further k-points) and 19 s (bands at 9 k-points) on 16 vCPUs (Intel Xeon).", "Together these used 18 vCPU-minutes."]}}